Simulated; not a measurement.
{"formula": "Rb2Bi2(SeO3)3F2", "space_group": "Cm", "property": "Bader charges", "method": {"name": "r²SCAN, with Bader's analysis of the density", "program": "our DFT code", "known_error": "In our tests on over 100 crystals, our DFT code's and VASP's mean charges of an element differed by 0.01 e in the median, and by about 0.3 e at most, in perchlorates, where our DFT code's match a calculation with all the electrons."}, "notes": ["A Bader charge is not an oxidation state: in a salt it's usually smaller, and in an alloy it also counts how the atoms share the space.", "Our own script averages the atoms' charges, and gives any maximum of the density on a bond between two like atoms of a non-metal or metalloid to those atoms.", "The values leave out spin–orbit coupling.", "The remaining notes are on the crystal's structure and ground state.", "With spin–orbit coupling a gap in r²SCAN is usually too narrow, so it needn't be nearer the real one than the gap without."], "values": {"mean_charges_e": {"Rb": 0.89, "Bi": 2.13, "Se": 2.02, "O": -1.17, "F": -0.79}, "mean_basin_volumes_Å3": {"Rb": 24.5, "Bi": 17.6, "Se": 16.4, "O": 15.7, "F": 14.4}}, "structure": {"cell": {"a": 13.189, "b": 5.971, "c": 7.719, "beta": 92.91}, "sites": [["Rb", "2a", 0, 0, 0], ["Rb", "2a", 0.4246, 0, 0.3419], ["Bi", "2a", 0.1151, 0, 0.5226], ["Bi", "2a", 0.7115, 0, 0.1821], ["Se", "2a", 0.3088, 0, 0.8973], ["Se", "2a", 0.6117, 0, 0.7498], ["Se", "2a", 0.8432, 0, 0.5623], ["O", "2a", 0.1878, 0, 0.8135], ["O", "2a", 0.5843, 0, 0.9635], ["O", "2a", 0.9415, 0, 0.4246], ["O", "4b", 0.0378, 0.2849, 0.6683], ["O", "4b", 0.2723, 0.2842, 0.4775], ["O", "4b", 0.3092, 0.2237, 0.0357], ["F", "4b", 0.0973, 0.2522, 0.2669]], "relaxed_in": "r²SCAN", "starting_structure": "a measured one from the Crystallography Open Database"}, "ground_state": {"method": "r²SCAN", "program": "our DFT code", "energy_above_hull_meV_per_atom": 0, "magnetic_order": "none"}, "notes_on_the_results": {"notes": ["The remaining notes are on the crystal's structure and ground state.", "Without spin–orbit coupling, a wide gap in r²SCAN of an oxide of Bi is typically within about 10% of the measured edge of absorption."]}, "run_times": {"this_property": ["Our DFT code, r²SCAN single point with Bader charges (18 atoms, 162 k-points): 17 s on 16 vCPUs (AMD EPYC)."]}}